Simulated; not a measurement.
{"formula": "K4FeP2S8", "space_group": "P-1", "property": "Bader charges", "method": {"name": "r²SCAN+rVV10, with Bader's analysis of the density", "program": "our DFT code", "known_error": "In our tests on over 100 crystals, our DFT code's and VASP's mean charges of an element differed by 0.01 e in the median, and by about 0.3 e at most, in perchlorates, where our DFT code's match a calculation with all the electrons."}, "notes": ["Sites are numbered by element in the order of the structure's list, and are given only where an element's atoms differ by 0.05 e or more.", "A Bader charge is not an oxidation state: in a salt it's usually smaller, and in an alloy it also counts how the atoms share the space.", "Our own script averages the atoms' charges, and gives any maximum of the density on a bond between two like atoms of a non-metal or metalloid to those atoms.", "The remaining notes are on the crystal's structure and ground state.", "Without a U, the gap in r²SCAN+rVV10 of a compound with moments on an open d shell can be several times too narrow.", "r²SCAN+rVV10 can choose the wrong magnetic order, or give one to a crystal that really has none."], "caution": "The crystal's structure or ground state is in some doubt; see the notes after the results.", "structure": {"cell": {"a": 6.369, "b": 6.899, "c": 8.867, "alpha": 87.44, "beta": 79.42, "gamma": 82.73}, "sites": [["K", "2i", 0.2694, 0.771, 0.5036], ["K", "2i", 0.2952, 0.3304, 0.1346], ["Fe", "1a", 0, 0, 0], ["P", "2i", 0.1681, 0.2641, 0.7333], ["S", "2i", 0.1424, 0.8001, 0.1714], ["S", "2i", 0.2271, 0.5213, 0.8048], ["S", "2i", 0.231, 0.245, 0.5021], ["S", "2i", 0.3187, 0.0325, 0.8499]], "relaxed_in": "r²SCAN+rVV10", "starting_structure": "a calculated one from the Open Quantum Materials Database"}, "values": {"mean_charges_e": {"K": 0.84, "Fe": 0.82, "P": 1.55, "S": -0.91}, "charges_of_unlike_sites_e": {"S1": -0.81, "S2": -0.97, "S3": -1.04, "S4": -0.81}, "mean_basin_volumes_Å3": {"K": 21.5, "Fe": 14.5, "P": 10.6, "S": 32.3}}, "ground_state": {"method": "r²SCAN+rVV10", "program": "our DFT code", "energy_above_hull_meV_per_atom": 39, "magnetic_order": "ferromagnetic", "kind_of_order_is_decided_in_this_method": false}, "notes_on_the_results": {"notes": ["The remaining notes are on the crystal's structure and ground state.", "The magnetic order is undecided, since the lowest states are too close to rank with confidence.", "The gap depends on the order: in r²SCAN+rVV10 and on the same k-points, another state, with opposed spins and no net moment, has a gap that is 0.08 eV wider."]}, "run_times": {"this_property": ["Our DFT code, r²SCAN+rVV10 single point with Bader charges (15 atoms, 120 k-points, spin-polarised): 49 s on 16 vCPUs (Intel Xeon)."]}}